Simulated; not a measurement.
{"formula": "Hf3GeO8", "space_group": "P-43m", "property": "point defect", "of": {"defect": "Ge on Hf's site"}, "method": {"name": "r²SCAN supercell at one k-point, searched from several starting structures in PBEsol, relaxed in VASP, given its energies by single points in our DFT code, corrected for its size, and set against HSE06's band edges", "program": "VASP 6.6.1 for the supercells' structures, with our DFT code for their energies, our DFT code for the band edges and the permittivity, and pydefect 0.10.1 for the correction", "known_error": "This sort of defect wasn't checked systematically, but donors' levels deeper than 0.1 eV were 0.4 eV from measured ones on average, and anion vacancies' 0.6 eV, and localised holes were up to 0.8 eV too deep; formation energies were 0.5 eV off for Schottky and Frenkel pairs, nearly all in halides, and a like calculation of neutral oxygen vacancies was 0.8 eV off. All those tests but the oxygen vacancies' had VASP's energies for the supercells, and not our DFT code's. The cells weren't relaxed again in our DFT code, which would usually change the energies only slightly. A capture's relaxation and emission peak are more sensitive to that."}, "notes": ["The remaining notes are on the crystal's structure and ground state.", "The gap in r²SCAN is typically 20 to 30% too narrow, by our tests."], "caution": "Some of these results are doubtful; see the notes after them.", "structure": {"cell": {"a": 5.036}, "sites": [["Hf", "3c", 0, 0.5, 0.5], ["Ge", "1a", 0, 0, 0], ["O", "4e", 0.2043, 0.2043, 0.2043], ["O", "4e", 0.6997, 0.6997, 0.6997]], "relaxed_in": "r²SCAN", "starting_structure": "a calculated one from the Alexandria database"}, "values": {"host_band_gap_eV": 6.1, "stable_charges": null, "transition_levels": [{"charges": "+2/+1", "above_valence_band_eV": null, "below_conduction_band_eV": null}, {"charges": "+1/0", "above_valence_band_eV": null, "below_conduction_band_eV": null}, {"charges": "0/-2", "above_valence_band_eV": 4.04, "below_conduction_band_eV": 2.07}], "formation_energy_with_fermi_level_at_valence_band_top_eV": {"+2": null, "+1": 0.56, "0": 1.48, "-1": 5.99, "-2": 9.56}, "formation_energy_with_fermi_level_in_mid_gap_eV": 1.48, "growth_for_these_energies": {"favours_the_defect": "most", "chemical_potentials_from_elements_at_0_K_eV": {"Ge": 0.0, "Hf": -5.84}, "in_equilibrium_with": ["the phases into which the crystal would decompose, in its place", "solid HfO₂ from the Materials Project", "solid HfGeO₄ from the Materials Project"]}, "unpaired_electrons": {"+2": null, "+1": 1, "0": 0, "-2": 0}, "capture_of_a_carrier": {"charge_before": -2, "captures": "hole", "zero_phonon_line_eV": 3.57, "relaxation_energy_eV": 1.27, "mean_phonon_energy_meV": 52, "huang_rhys_factor": 24.3, "classical_barrier_to_nonradiative_capture_eV": 1.04, "emission_peak_if_radiative_eV": 2.3, "emission_width_at_300_K_eV": 0.69}}, "ground_state": {"method": "r²SCAN", "program": "our DFT code", "energy_above_hull_meV_per_atom": 13, "magnetic_order": "none"}, "notes_on_the_results": {"notes": ["Charges from +2 to −2 were calculated, in a supercell of 96 atoms whose images lie 10.1 Å apart. There, at one mean-value k-point, away from Γ, VASP relaxed 17 defect structures with PBEsol, and then, with r²SCAN, the best at each charge that the defect held. A relaxation stops, often at its first step in the second functional, once it is predicted to gain under 4 meV more in the first or 8 meV in the second, and that gain is counted. One that runs out of steps may have up to 50 meV left. The size correction (after Kumagai and Oba) uses a static permittivity of 19.7.", "Aligned by the mean electrostatic potential, HSE06's valence-band top lies 0.74 eV below r²SCAN's, and its conduction-band bottom 0.50 eV above r²SCAN's, whose gap is 4.86 eV with the supercell's settings. These values leave out spin–orbit coupling, which hardly changes the ground state's gap. Unless it is said below, a deep level stays put while those edges move, so its depth changes by that edge's shift.", "The formation energies and levels are from single points in our DFT code with r²SCAN, at the same k-point, on the structures that VASP relaxed: the perfect cell's and the defect's at charges of +2, 0, −1 and −2, and also as the trapped hole distorts it. The elements' energies are our DFT code's too, as the chemical potentials are. The structures, the spins, the orbitals that decide which states count and the relaxation that follows a capture are VASP's. So are r²SCAN's own gap and band edges above, and the energy by which the perfect crystal traps a carrier, which therefore compares only roughly with the energies here.", "The level (+2/+1) isn't settled, since if the localised hole comes out too deep, it comes out too near the valence band. At the level (+1/0) the hole is localised on a pair of O that were 2.65 Å apart. Its energy is taken from the orbital that it empties, in the distorted cell with that orbital filled, since r²SCAN would spread it out, and moves with the valence-band top from r²SCAN to HSE06. The level (0/−2) takes more than one electron at once (negative U), and there the charge −1 lies 0.47 eV higher.", "At a charge of 0, it has 6 O at 1.85 to 2.53 Å, where Hf had 8 O at 2.08 to 2.34 Å (of which 2 O are now 2.62 Å away). At a charge of +2, it has 6 O at 1.77 to 2.11 Å, where Hf had 8 O at 2.08 to 2.34 Å (of which 2 O are now 2.96 Å away), and lies 0.5 Å off the site, and two O have formed a bond of 1.55 Å. At a charge of −2, it has 8 O at 2.15 to 2.53 Å, where Hf had 8 O at 2.08 to 2.34 Å. At a charge of +1 the defect has the localised hole. It is shared by two O, which close from 2.65 to 2.28 Å and hold 52% and 32% of its orbital. A bond forms between one Ge and one O, which close from 2.61 to 2.10 Å.", "These energies put the crystal 13 meV per atom above its competing phases of other formulas, which is within the functional's error, so it is taken as level with them, which narrows the chemical potentials' range or fixes them.", "At a charge of −2 the defect can capture a hole from the valence-band top, which frees 3.57 eV. The atoms then move, by 2.6 amu^½ Å in mass-weighted distance, and give 1.27 eV to phonons, so the emission peaks at 2.30 eV. Of that relaxation, 0.32 eV is the correction for the cell's size, mostly for the ions' polarisation beyond it. The motion and its forces are only those within the cell. By the forces that set off that motion, the phonons' mean energy is 52 meV, and so the Huang–Rhys factor is 24. That makes the band 0.61 eV wide at half its height in the cold, and 0.69 eV at 300 K. The two states' parabolas cross 1.0 eV up, which is the classical barrier to capture without light. Any error in HSE06's gap passes into these energies. This capture is at the level (−1/−2), 3.57 eV above the valence-band top and 2.53 eV below the conduction-band bottom. That isn't among the levels above, since the state at a charge of −1 misses being stable by 0.47 eV where it comes nearest. In that state, with one unpaired electron and 37% of the atoms' spin on one Ge, it has 8 O at 2.04 to 2.51 Å, where Hf had 8 O at 2.08 to 2.34 Å. Stiff modes rule the phonons' mean energy, so the Huang–Rhys factor is a lower bound. The hole is taken from its band's edge, though by this method it first traps itself in this crystal, by 0.71 eV, which would lower the zero-phonon line by as much. In our tests in GaN, this method's emission peaks were 0.15 to 0.9 eV too low.", "By this method a hole also traps itself in the perfect crystal, by 0.71 eV, so no more than the rest of its depth binds it to the defect.", "O₂ is taken as no richer than at 1000 K and 1 bar, and all else is at 0 K. With the Fermi level less than 1.33 eV below the conduction-band bottom its energy is below zero, so it would form until it had pushed the Fermi level back.", "The charge +1 came out stable by no more than this method's error, so it may not be stable at all. An electron that might trap itself beside it wasn't sought. This Ge has no valence electron left to give once the defect's charge is 0, so at +2 the further holes are on the host's atoms. Only the nearest neighbours are listed, so longer bonds may be left out. HSE06 often makes so wide a gap too narrow, by a few tenths of an eV or, in the widest, by over 2 eV, so levels may lie further from one edge or both than is given, and one just inside the true gap may be missed. The edges' error also passes into the formation energies of charged states, and of those with a shallow or localised carrier.", "Another form of this crystal is 1 meV per atom lower, so this one may be unstable to a distortion that this supercell can't hold.", "With two or more holes, this defect may have a lower structure than the search found, since the atoms around it can then bond or move in more ways than were tried. So the values that this is likeliest to change aren't given, and the others are for the structures that were found."]}, "run_times": {"this_property": ["Our DFT code, r²SCAN single point, 7 runs: from 7 s (12 atoms, 5×5×5 k-mesh) to 4.0 min (96 atoms, 1 k-point, spin-polarised, charged cell) on 4 vCPUs, summing to 12 min.", "Our DFT code, HSE06 single point with band energies (12 atoms, 54 k-points, bands at 1 k-point): 20 s on 16 vCPUs (AMD EPYC).", "Our DFT code, r²SCAN single point with band energies, 2 runs (12 atoms, 128 k-points): 7 s (bands at 4 k-points) and 11 s (bands at 18 k-points) on 4 vCPUs (AMD EPYC).", "Our DFT code, r²SCAN DFPT Γ-point phonons, permittivity and Born charges with their ground state (12 atoms, 5×5×5 k-mesh, further k-points of its own for the field's response): 22 s on 16 vCPUs (AMD EPYC).", "pydefect, finite-size charge corrections, 26 runs: 2 to 7 s each on 4 vCPUs, summing to 95 s.", "Its runs, timed or not, include those on the perfect crystal, and any on an element, but not those behind its hull of competing phases."]}}